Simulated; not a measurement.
{"formula": "BaSr2SnSe4", "space_group": "Imma", "property": "band gap under pressure", "method": {"name": "r²SCAN+rVV10, from cells of slightly less and more volume with the shape and atoms relaxed, at 0 K", "program": "dft", "known_error": "In our tests of r²SCAN on nine mostly stiff crystals without moments, the gap's dE/d ln V was on average 1.0 eV from the measured one and its dE/dP 7 meV per GPa, though a soft crystal's error per GPa can be many times that."}, "notes": ["The slopes leave out spin–orbit coupling, which can change them.", "The remaining notes are on the crystal's structure and ground state.", "The gap in r²SCAN+rVV10 is typically 20 to 30% too narrow, by our tests."], "caution": "Some of these results are doubtful; see the notes after them.", "structure": {"cell": {"a": 8.906, "b": 8.899, "c": 12.582}, "sites": [["Ba", "4a", 0, 0, 0], ["Sr", "4b", 0, 0, 0.5], ["Sr", "4c", 0.25, 0.25, 0.25], ["Sn", "4d", 0.25, 0.25, 0.75], ["Se", "8h", 0, 0.0034, 0.7452], ["Se", "8i", 0.2402, 0.25, 0.5017]], "relaxed_in": "r²SCAN+rVV10", "starting_structure": "a calculated one from the Alexandria database"}, "values": {"gap_slope_with_pressure_meV_per_GPa": -1.9, "gap_slope_with_log_volume_eV": 0.09, "least_direct_gap_slope_with_log_volume_eV": 0.09, "hydrostatic_bulk_modulus_GPa": 46.7}, "ground_state": {"method": "r²SCAN+rVV10", "program": "dft", "energy_above_hull_meV_per_atom": 69, "band_gap_eV": 2.14, "band_gap_with_spin_orbit_eV": 2.09, "magnetic_order": "none"}, "notes_on_the_results": {"notes": ["With 2% less and more volume (steps of 0.02 in ln V), and the shape and atoms relaxed, the pressure changes by +0.97 and −0.89 GPa, which is a bulk modulus of 46.7 GPa. Each 1% of volume changes a by 0.33%, b by 0.33% and c by 0.34%.", "The r²SCAN+rVV10 gap changes by −3 meV when squeezed and by 0 meV when stretched, so dE/d ln V is 0.09 eV and dE/dP is −1.9 meV per GPa. The two sides differ, so that slope is rough.", "The gap stays direct, so the least direct gap has nearly the same slope.", "A slope of under 1 eV in the volume is within the method's error, so even its sign is unsure."]}, "run_times": {"this_property": ["r²SCAN+rVV10 relaxation in a fixed cell, 6 runs (16 atoms, 72 k-points): from 12 s (1 step) to 25 s (3 steps) on 16 vCPUs (Intel Xeon), summing to 1.9 min.", "r²SCAN+rVV10 single point with band energies, 3 runs (16 atoms, 3×3×3 k-mesh): from 12 s to 14 s (both of those: bands at 25 k-points) on 16 vCPUs (Intel Xeon), summing to 39 s.", "Together these used 41 vCPU-minutes."]}}